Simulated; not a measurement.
{"formula": "Cs3Bi2UTe6", "space_group": "C2/m", "property": "electric field gradients and quadrupole couplings", "method": {"name": "r²SCAN+rVV10", "program": "dft", "known_error": "In our tests on 74 crystals, none a known magnet or with a U, 83 quadrupole couplings lay typically 10% from the measured ones, but small ones can be far off, and in four salts with nearly degenerate d orbitals Fe's Mössbauer splittings were mostly 1.6 to 3 times too large."}, "notes": ["The gradients are for atoms at rest. Vzz is the tensor's principal value of largest size. A coupling is the size of eQVzz/h, for the isotope's tabulated quadrupole moment Q (Stone, IAEA, INDC(NDS)-0833, 2021, and for Bi arXiv:2503.19488). A site's number counts its element's sites in the structure's order. The gradients are calculated with harder PAW data than usual, which can change the gradients at elements other than Bi by about a tenth.", "Spin–orbit coupling is left out, which can move the gradients at and beside Bi, U and Te. In our tests it moved some heavy elements' by next to nothing, and Bi's in Bi₂Se₃ by over half.", "The gradients are those of the magnetic state, whose order, uneven filling of the orbitals or slight distortion can give a site a gradient or an asymmetry that the structure's symmetry forbids. Where it makes a site's atoms differ, the largest is given. An NQR line leaves out the hyperfine field of that order, which would split it.", "The remaining notes are on the crystal's structure and ground state.", "A partly filled 5f shell has several states in r²SCAN, and a calculation can end in one that is up to 0.1 eV per atom above the lowest, with another gap and another ranking of the magnetic orders.", "The ground state's moments on uranium are the spins alone, without the orbital moments that spin–orbit coupling brings. The real moments on uranium, and their order, may be quite different, or they may vanish.", "With moments on an open 5f shell, the gap in r²SCAN+rVV10 was typically one to two thirds of HSE06's in our tests, both without spin–orbit coupling, which may narrow them.", "With spin–orbit coupling a gap in r²SCAN+rVV10 is usually too narrow, so it needn't be nearer the real one than the gap without.", "r²SCAN+rVV10 can choose the wrong magnetic order, or give one to a crystal that really has none."], "values": {"sites": {"Cs1": {"Vzz_1e21_V_per_m2": -9.54, "asymmetry": 0.03, "isotope": "133Cs", "quadrupole_coupling_size_MHz": 0.791, "highest_NQR_line_MHz": 0.17}, "Cs2": {"Vzz_1e21_V_per_m2": -9.41, "asymmetry": 0.03, "isotope": "133Cs", "quadrupole_coupling_size_MHz": 0.78, "highest_NQR_line_MHz": 0.167}, "Bi": {"Vzz_1e21_V_per_m2": -5.6, "asymmetry": 0.02, "Vzz_axis": "at 57° to its shortest bond (to Te)", "isotope": "209Bi", "quadrupole_coupling_size_MHz": 57.2, "highest_NQR_line_MHz": 9.53}, "U": {"Vzz_1e21_V_per_m2": null}, "Te1": {"Vzz_1e21_V_per_m2": -23.8, "asymmetry": 0.2}, "Te2": {"Vzz_1e21_V_per_m2": -23.6, "asymmetry": 0.19}}}, "structure": {"cell": {"a": 7.999, "b": 13.855, "c": 9.245, "beta": 106.77}, "sites": [["Cs", "2a", 0, 0, 0], ["Cs", "4g", 0, 0.334, 0], ["Bi", "4h", 0, 0.1667, 0.5], ["U", "2d", 0, 0.5, 0.5], ["Te", "4i", 0.229, 0, 0.6946], ["Te", "8j", 0.233, 0.3321, 0.6951]], "relaxed_in": "r²SCAN+rVV10", "starting_structure": "a calculated one from the Alexandria database"}, "ground_state": {"method": "r²SCAN+rVV10", "program": "dft", "energy_above_hull_meV_per_atom": 0, "magnetic_order": "antiferromagnetic"}, "notes_on_the_results": {"notes": ["In 10²¹ V/m², Vzz comes out as +10.3 (asymmetry 0.03) at U. That isn't given as a value, since the f shell may be partly filled, and this calculation can't be relied on for which of its orbitals are filled.", "By Löwdin's projections, Bi's p orbital along the axis of Vzz holds 0.84 electrons, and the two across it 0.82 each on average. These counts move charge from anions to cations, so they compare only between sites with like neighbours, and to about 0.03 electron. In our tests an imbalance of under 0.2 electron followed the gradient poorly."]}, "run_times": {"this_property": ["r²SCAN+rVV10 single point with electric field gradients, with its SCF unconverged, 2 runs (24 atoms, 48 k-points, spin-polarised, 800 eV cutoff): 40 to 98 min each on 32 vCPUs (Intel Xeon).", "r²SCAN+rVV10 single point with electric field gradients (24 atoms, 48 k-points, spin-polarised, 800 eV cutoff): 77 min on 32 vCPUs (Intel Xeon).", "r²SCAN+rVV10 single point, with its SCF unconverged (24 atoms, 48 k-points, spin-polarised): 25 min on 16 vCPUs (Intel Xeon).", "r²SCAN+rVV10 single point (24 atoms, 48 k-points, spin-polarised): 26 min on 32 vCPUs (Intel Xeon).", "Together these used 135 vCPU-hours."]}}